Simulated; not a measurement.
{"formula": "GeSe2", "space_group": "I-42d", "property": "a dopant's or impurity's charge states, levels and formation energy", "of": {"defect": "interstitial W"}, "series": ["Guests between the atoms in GeSe2 (I-42d)", "W between the atoms in different crystals"], "results": {"r²SCAN+rVV10": {"method": {"name": "r²SCAN+rVV10 supercell at one k-point, searched from several starting structures in PBEsol, with more supplied afterwards, corrected for its size, and set against HSE06's band edges, with the energies of the states that are stable or nearly so from a larger supercell of 96 atoms", "program": "VASP 6.6.1 for the supercells and the alignment of the band edges, and our DFT code for the host's permittivities, gap in HSE06 and competing phases, with our own scripts for the search, the relaxations and the size correction", "known_error": "As it's run here, against 10 measured levels of interstitials (all in Si or Ge), this method was 0.08 eV off on average, or 7% of the gap (18% at worst), where guessing mid-gap is 27% off. Any that it didn't find in the gap (2) count as at its edge. That passed our mark. As it's run here, against 33 measured levels of 4d and 5d metals on a site (21 in Si or Ge), this method was 0.18 eV off on average, or 14% of the gap (35% at worst), and mostly too high, where guessing mid-gap is 26% off. Any that it didn't find in the gap (5) count as at its edge. That passed our mark. The tests of the method as it's run here weren't blind: the calculation, and our rules for which values count, were refined after results on those cases had been seen, though nothing was fitted to them. Formation energies were checked only for 8 interstitial 3d metals in Si, and were 0.43 eV (16%) from measured ones on average, and mostly too low.", "formation_energies": "They are VASP's, all lowered by 0.02 eV, which is our DFT code's difference from it on single points at a charge of +1, each with its own elements. That is because VASP's PAW files here are lighter."}, "values": {"host_band_gap_in_HSE06_eV": 2.38, "stable_charges": [3, 2, 1, 0, -1, -2, -3, -4], "further_charges_may_be_stable": true, "transition_levels": [{"charges": "+3/+2", "above_valence_band_eV": 0.37, "below_conduction_band_eV": 2.01}, {"charges": "+2/+1", "above_valence_band_eV": 0.95, "below_conduction_band_eV": 1.43}, {"charges": "+1/0", "above_valence_band_eV": 1.24, "below_conduction_band_eV": 1.14}, {"charges": "0/-1", "above_valence_band_eV": 1.37, "below_conduction_band_eV": 1.0}, {"charges": "-1/-2", "above_valence_band_eV": 1.77, "below_conduction_band_eV": 0.6}, {"charges": "-2/-3", "above_valence_band_eV": 2.19, "below_conduction_band_eV": 0.19}, {"charges": "-3/-4", "above_valence_band_eV": 2.22, "below_conduction_band_eV": 0.16}], "formation_energy_with_fermi_level_at_valence_band_top_eV": {"+4": 2.34, "+3": 1.38, "+2": 1.75, "+1": 2.7, "0": 3.94, "-1": 5.31, "-2": 7.08, "-3": 9.27, "-4": 11.49}, "formation_energy_with_fermi_level_in_mid_gap_eV": 3.89, "growth_for_these_energies": {"favours_the_defect": "most", "chemical_potentials_from_elements_at_0_K_eV": {"W": -1.0}, "in_equilibrium_with": ["solid GeSe from Alexandria", "solid WSe₂ from the Materials Project"]}, "unpaired_electrons": {"+3": 3, "+2": 2, "+1": 1, "0": 0, "-1": 1, "-2": 0, "-3": 1, "-4": 0}, "capture_of_a_carrier": {"charge_before": 0, "captures": "hole", "zero_phonon_line_eV": 1.24, "relaxation_energy_eV": 0.2, "mean_phonon_energy_meV": 18, "huang_rhys_factor": 11.0, "classical_barrier_to_nonradiative_capture_eV": 1.34, "emission_peak_if_radiative_eV": 1.04, "emission_width_at_300_K_eV": 0.24}}, "bader_charges": {"method": "Bader's partition of r²SCAN+rVV10's density in our DFT code, on VASP's structures and spins, in units of e. They are usually much smaller than formal charges.", "by_the_cell's_charge": {"+3": {"guest": 1.32, "nearest_neighbours": [{"element": "Se", "count": 6, "mean_charge": -0.53, "in_the_perfect_crystal": -0.5}]}, "+2": {"guest": 1.21, "nearest_neighbours": [{"element": "Se", "count": 6, "mean_charge": -0.53, "in_the_perfect_crystal": -0.5}]}, "+1": {"guest": 1.14, "nearest_neighbours": [{"element": "Se", "count": 6, "mean_charge": -0.53, "in_the_perfect_crystal": -0.5}]}, "0": {"guest": 1.08, "nearest_neighbours": [{"element": "Se", "count": 6, "mean_charge": -0.53, "in_the_perfect_crystal": -0.5}]}, "−1": {"guest": 1.24, "nearest_neighbours": [{"element": "Ge", "count": 1, "mean_charge": 0.43, "in_the_perfect_crystal": 1.01}, {"element": "Se", "count": 4, "mean_charge": -0.54, "in_the_perfect_crystal": -0.5}]}, "−2": {"guest": 1.17, "nearest_neighbours": [{"element": "Ge", "count": 1, "mean_charge": 0.4, "in_the_perfect_crystal": 1.01}, {"element": "Se", "count": 4, "mean_charge": -0.55, "in_the_perfect_crystal": -0.5}]}, "−3": {"guest": 1.13, "nearest_neighbours": [{"element": "Ge", "count": 2, "mean_charge": 0.65, "in_the_perfect_crystal": 1.01}, {"element": "Se", "count": 5, "mean_charge": -0.59, "in_the_perfect_crystal": -0.5}]}, "−4": {"guest": 1.06, "nearest_neighbours": [{"element": "Ge", "count": 2, "mean_charge": 0.63, "in_the_perfect_crystal": 1.01}, {"element": "Se", "count": 5, "mean_charge": -0.61, "in_the_perfect_crystal": -0.5}]}}}, "second_code": {"method": "Our DFT code repeated the stable states in r²SCAN+rVV10 as single points on VASP's structures and spins, with its own PAW files and its own energies of the elements. It then searched each for a lower electronic state, with the spin free and the atoms held. The structures, the band edges, any change in a larger supercell and any hydrogen-like estimate are taken from the first calculation, so those aren't checked.", "levels_above_valence_band": {"(+3/+2)": {"VASP_eV": 0.37, "dft_eV": 0.4, "difference_as_percent_of_the_gap": 1.2}, "(+2/+1)": {"VASP_eV": 0.95, "dft_eV": 0.97, "difference_as_percent_of_the_gap": 1.1}, "(+1/0)": {"VASP_eV": 1.24, "dft_eV": 1.26, "difference_as_percent_of_the_gap": 0.8}, "(0/−1)": {"VASP_eV": 1.37, "dft_eV": 1.33, "difference_as_percent_of_the_gap": -1.6}, "(−1/−2)": {"VASP_eV": 1.77, "dft_eV": 1.78, "difference_as_percent_of_the_gap": 0.1}, "(−2/−3)": {"VASP_eV": 2.19, "dft_eV": 2.17, "difference_as_percent_of_the_gap": -1.1}, "(−3/−4)": {"VASP_eV": 2.22, "dft_eV": 2.21, "difference_as_percent_of_the_gap": 0.0}}, "formation_energy_from_the_elements_in_mid_gap": {"VASP_eV": 2.91, "dft_eV": 2.89, "difference_as_percent": -0.7}, "search_by_charge": {"+3": "It found no state more than 0.05 eV lower.", "+2": "It found no state more than 0.05 eV lower.", "+1": "It found no state more than 0.05 eV lower.", "0": "It found no state more than 0.05 eV lower.", "−1": "It found no state more than 0.05 eV lower.", "−2": "It found no state more than 0.05 eV lower.", "−3": "It found no state more than 0.05 eV lower.", "−4": "It found no state more than 0.05 eV lower."}}, "g0w0": {"method": "Our DFT code ran G₀W₀ from r²SCAN, without spin–orbit coupling, on the host's own cell, with a k-mesh of 4×4×4, and on the defect's closed shells, with the supercell's 48 sites and one k-point. A closed shell's quasiparticle gives the level with the atoms held, and our own code corrects that for the cell's size, taking its charge as a point. VASP's energy of the relaxation that follows is added where an electron leaves, and subtracted where one arrives. A level that takes several electrons at once is the mean of its steps. These levels weren't converged in the cell's size or checked against measurements, and a d or f level can depend strongly on the functional from which G₀W₀ starts.", "host's_gap_eV": 2.7, "levels": {"(+1/0)": {"r²SCAN+rVV10's_level_as_percent_of_HSE06's_gap": 52, "G₀W₀'s_level_above_its_valence_band_eV": 1.39, "as_percent_of_its_gap": 51, "steps": [{"from_charge": 0, "to_charge": 1, "G₀W₀'s_level_with_the_atoms_held_eV": 1.23, "r²SCAN+rVV10's_relaxation_energy_eV": 0.2, "change_in_a_larger_supercell_eV": -0.04}]}, "(0/−1)": {"r²SCAN+rVV10's_level_as_percent_of_HSE06's_gap": 58, "G₀W₀'s_level_above_its_valence_band_eV": 1.62, "as_percent_of_its_gap": 60, "steps": [{"from_charge": 0, "to_charge": -1, "G₀W₀'s_level_with_the_atoms_held_eV": 2.5, "r²SCAN+rVV10's_relaxation_energy_eV": 1.0, "change_in_a_larger_supercell_eV": 0.12, "doubt": "The guest has a host atom's site at a charge of −1 but not at 0, so this relaxation energy includes that rearrangement."}]}, "(−1/−2)": {"r²SCAN+rVV10's_level_as_percent_of_HSE06's_gap": 75, "G₀W₀'s_level_above_its_valence_band_eV": 2.03, "as_percent_of_its_gap": 75, "steps": [{"from_charge": -2, "to_charge": -1, "G₀W₀'s_level_with_the_atoms_held_eV": 1.86, "r²SCAN+rVV10's_relaxation_energy_eV": 0.2, "change_in_a_larger_supercell_eV": -0.03}]}, "(−2/−3)": {"r²SCAN+rVV10's_level_as_percent_of_HSE06's_gap": 92, "G₀W₀'s_level_above_its_valence_band_eV": 2.5, "as_percent_of_its_gap": 93, "steps": [{"from_charge": -2, "to_charge": -3, "G₀W₀'s_level_with_the_atoms_held_eV": 2.95, "r²SCAN+rVV10's_relaxation_energy_eV": 0.82, "change_in_a_larger_supercell_eV": 0.36, "doubt": "The guest has a host atom's site at a charge of −2 but not at −3, so this relaxation energy includes that rearrangement."}]}, "(−3/−4)": {"r²SCAN+rVV10's_level_as_percent_of_HSE06's_gap": 93, "G₀W₀'s_level_above_its_valence_band_eV": 2.5, "as_percent_of_its_gap": 93, "steps": [{"from_charge": -4, "to_charge": -3, "G₀W₀'s_level_with_the_atoms_held_eV": 2.26, "r²SCAN+rVV10's_relaxation_energy_eV": 0.22, "change_in_a_larger_supercell_eV": 0.03}]}}}}, "HSE06": {"method": {"name": "HSE06 supercell at one k-point, with the atoms relaxed from where r²SCAN+rVV10 left them after a search in PBEsol, and from the structures that were supplied afterwards, and corrected for its size, with r²SCAN+rVV10's changes of energy in a larger supercell of 96 atoms", "program": "Our DFT code, after the semilocal runs in VASP 6.6.1, with our own scripts for the search, the relaxations and the size correction", "known_error": "As it's run here, against 9 measured levels of interstitials (all in Si or Ge), this method was 0.13 eV off on average, or 12% of the gap (28% at worst), where guessing mid-gap is 26% off. Any that it didn't find in the gap (2) count as at its edge. That missed our pass mark, since it lacked over a fifth of the levels. It gave no value for 1 more. As it's run here, against 33 measured levels of 4d and 5d metals on a site (21 in Si or Ge), this method was 0.12 eV off on average, or 10% of the gap (32% at worst), and mostly too high, where guessing mid-gap is 26% off. Any that it didn't find in the gap (6) count as at its edge. That passed our mark. The tests of the method as it's run here weren't blind: the calculation, and our rules for which values count, were refined after results on those cases had been seen, though nothing was fitted to them."}, "values": {"host_band_gap_eV": 2.45, "stable_charges": [3, 2, 1, -1, -2, -3, -4], "further_charges_may_be_stable": true, "transition_levels": [{"charges": "+3/+2", "above_valence_band_eV": 0.53, "below_conduction_band_eV": 1.91}, {"charges": "+2/+1", "above_valence_band_eV": 1.16, "below_conduction_band_eV": 1.28}, {"charges": "+1/-1", "above_valence_band_eV": 1.46, "below_conduction_band_eV": 0.98}, {"charges": "-1/-2", "above_valence_band_eV": 1.88, "below_conduction_band_eV": 0.56}, {"charges": "-2/-3", "above_valence_band_eV": 2.12, "below_conduction_band_eV": 0.32}, {"charges": "-3/-4", "above_valence_band_eV": 2.23, "below_conduction_band_eV": 0.21}], "capture_of_a_carrier": {"charge_before": 2, "captures": "electron", "zero_phonon_line_eV": 1.28, "relaxation_energy_eV": 0.21, "mean_phonon_energy_meV": 19, "huang_rhys_factor": 10.9, "classical_barrier_to_nonradiative_capture_eV": 1.4, "emission_peak_if_radiative_eV": 1.08, "emission_width_at_300_K_eV": 0.25}}}, "DD-RSH-CAM": {"method": {"name": "DD-RSH-CAM supercell at one k-point, with the atoms relaxed from where r²SCAN+rVV10 left them after a search in PBEsol, and from the structures that were supplied afterwards, and corrected for its size, with r²SCAN+rVV10's changes of energy in a larger supercell of 96 atoms", "program": "Our DFT code, after the semilocal runs in VASP 6.6.1, with our own scripts for the search, the relaxations and the size correction", "known_error": "As it's run here, against 9 measured levels of interstitials (all in Si or Ge), this method was 0.23 eV off on average, or 20% of the gap (54% at worst), and mostly too high, where guessing mid-gap is 26% off. Any that it didn't find in the gap (2) count as at its edge. That missed our pass mark, since it lacked over a fifth of the levels. It gave no value for 1 more. As it's run here, against 31 measured levels of 4d and 5d metals on a site (21 in Si or Ge), this method was 0.17 eV off on average, or 13% of the gap (32% at worst), and mostly too high, where guessing mid-gap is 25% off. Any that it didn't find in the gap (6) count as at its edge. That passed our mark. It gave no value for 2 more. The tests of the method as it's run here weren't blind: the calculation, and our rules for which values count, were refined after results on those cases had been seen, though nothing was fitted to them."}, "values": {"host_band_gap_eV": 2.85, "stable_charges": [3, 2, 1, -1, -2, -3, -4], "further_charges_may_be_stable": true, "transition_levels": [{"charges": "+3/+2", "above_valence_band_eV": 0.82, "below_conduction_band_eV": 2.03}, {"charges": "+2/+1", "above_valence_band_eV": 1.48, "below_conduction_band_eV": 1.37}, {"charges": "+1/-1", "above_valence_band_eV": 1.76, "below_conduction_band_eV": 1.09}, {"charges": "-1/-2", "above_valence_band_eV": 2.12, "below_conduction_band_eV": 0.73}, {"charges": "-2/-3", "above_valence_band_eV": 2.37, "below_conduction_band_eV": 0.48}, {"charges": "-3/-4", "above_valence_band_eV": 2.48, "below_conduction_band_eV": 0.37}], "capture_of_a_carrier": {"charge_before": 1, "captures": "hole", "zero_phonon_line_eV": 1.48, "relaxation_energy_eV": 0.22, "mean_phonon_energy_meV": 21, "huang_rhys_factor": 10.5, "classical_barrier_to_nonradiative_capture_eV": 1.76, "emission_peak_if_radiative_eV": 1.25, "emission_width_at_300_K_eV": 0.26}}}}, "agreement": "The functionals r²SCAN+rVV10, HSE06 and DD-RSH-CAM agree that this defect can turn positive (a donor level) or negative (an acceptor level), but not on its charges: in r²SCAN+rVV10 it is stable at a charge of +3, +2, +1, 0, −1, −2, −3 and −4; in HSE06 and DD-RSH-CAM at +3, +2, +1, −1, −2, −3 and −4. A level counts here however deep it is, and needn't dope the crystal. Further charges may be stable in each. Of the levels that can be compared, (+3/+2) differs most: r²SCAN+rVV10, HSE06 and DD-RSH-CAM put it 16%, 22% and 29% of the way up their gaps, and differ by 13% of the gap. These results aren't independent: they share the structures that were supplied, the hybrids otherwise start from r²SCAN+rVV10's structures and spins, or from each other's, and try no other charge, and r²SCAN+rVV10 takes HSE06's band edges.", "formation_energy_from_the_elements_in_mid_gap": {"about": "The guest comes from its element at 0 K, and any atom that it replaces returns to its own, so no compound limits their chemical potentials. The Fermi level is in the middle of HSE06's gap, and each method has its own lowest charge there. The elements have r²SCAN's structures and magnetic orders in each method, but for weak moments and moves worth under 0.05 eV, and any change that r²SCAN found in a larger supercell is added in each. Unless it's noted otherwise, the r²SCAN and rev-vdW-DF2 values are VASP's, shifted by our DFT code's difference from it on single points in r²SCAN. The HSE06 value comes from the same code and supercells as its levels, with no dispersion forces. The rev-vdW-DF2 value comes from single points in VASP on r²SCAN's structures and spins, at each charge within 0.5 eV of the lowest in r²SCAN. HSE06's and rev-vdW-DF2's formation energies haven't been checked against measurements. The charge in mid-gap is +1 in r²SCAN+rVV10, +1 in HSE06, 0 in rev-vdW-DF2. HSE06's value rests on elemental W, and a hybrid is poorly suited to a metal with partly filled d bands.", "r²SCAN+rVV10": {"program": "VASP, shifted towards our DFT code", "charge": 1, "energy_eV": 2.89}, "HSE06": {"program": "our DFT code", "charge": 1, "energy_eV": 2.97, "by_charge_with_fermi_level_at_valence_band_top_eV": {"+3": 0.05, "+2": 0.58, "+1": 1.74, "−1": 4.67, "−2": 6.55, "−3": 8.67, "−4": 10.91}}, "rev-vdW-DF2": {"program": "VASP, shifted towards our DFT code", "charge": 0, "energy_eV": 2.05}, "agreement": {"on_the_sign": "they agree", "spread_eV": 0.92, "spread_as_percent_of_the_mean_size": 35}}, "explaining_quantities": {"about": "These are for the first supercell, and the charges that came out stable, except those whose energy is only an estimate. Each functional relaxes from the last one's structure, and stops once it's predicted to gain under 8 meV more (16 in r²SCAN, after its first step), so distances may be a few hundredths of an Å off its own minimum, or still the last one's. One k-point can split bonds that should be equal, by as much as 6% for a soft centre in a narrow gap, and so a splitting of that size doesn't show a real distortion. A guest's move off its site may be false too. Orbitals are Kohn–Sham ones at the supercell's one k-point, which misses the band edges, and count from that functional's own valence-band top with no correction for the cell's charge, so they aren't transition levels. The nearest atoms needn't all be bonded.", "host_band_edges_on_r²SCAN+rVV10's_structure_with_the_mean_potentials_aligned": {"r²SCAN+rVV10": {"valence_band_top_eV": 0.0, "conduction_band_bottom_eV": 1.8}, "HSE06": {"valence_band_top_eV": -0.28, "conduction_band_bottom_eV": 2.09}}, "host_static_permittivity_in_r²SCAN_principal_values": [9.4, 9.4, 10.5], "r²SCAN+rVV10": {"moments_and_shares": "within VASP's atomic spheres", "by_charge": {"+3": {"nearest_atoms_Å": {"Se": [2.55, 2.55, 2.67, 2.68, 2.71, 2.72]}, "largest_move_of_a_host_atom_Å": 0.64, "the_cell's_moment_μB": 3, "moment_on_the_guest_μB": 2.31, "highest_filled_orbital": {"eV": -0.08, "percent_on_the_guest": 31}, "lowest_empty_orbital": {"eV": 0.97, "percent_on_the_guest": 46}}, "+2": {"nearest_atoms_Å": {"Se": [2.56, 2.56, 2.6, 2.6, 2.67, 2.67]}, "largest_move_of_a_host_atom_Å": 0.72, "the_cell's_moment_μB": 2, "moment_on_the_guest_μB": 1.62, "highest_filled_orbital": {"eV": 0.62, "percent_on_the_guest": 49}, "lowest_empty_orbital": {"eV": 1.28, "percent_on_the_guest": 41}}, "+1": {"nearest_atoms_Å": {"Se": [2.47, 2.56, 2.58, 2.6, 2.6, 2.64]}, "largest_move_of_a_host_atom_Å": 0.76, "the_cell's_moment_μB": 1, "moment_on_the_guest_μB": 0.88, "highest_filled_orbital": {"eV": 0.85, "percent_on_the_guest": 49}, "lowest_empty_orbital": {"eV": 1.34, "percent_on_the_guest": 42}}, "0": {"nearest_atoms_Å": {"Se": [2.48, 2.51, 2.55, 2.55, 2.63, 2.63]}, "largest_move_of_a_host_atom_Å": 0.73, "the_cell's_moment_μB": 0, "highest_filled_orbital": {"eV": 0.89, "percent_on_the_guest": 50}, "lowest_empty_orbital": {"eV": 1.78, "percent_on_the_guest": 2}}, "-1": {"nearest_atoms_Å": {"Se": [2.34, 2.42, 2.44, 2.48], "Ge": [2.6]}, "largest_move_of_a_host_atom_Å": 2.74, "the_cell's_moment_μB": 1, "moment_on_the_guest_μB": 0.68, "highest_filled_orbital": {"eV": 0.57, "percent_on_the_guest": 36}, "lowest_empty_orbital": {"eV": 1.25, "percent_on_the_guest": 47}}, "-2": {"nearest_atoms_Å": {"Se": [2.33, 2.37, 2.44, 2.5], "Ge": [2.59]}, "largest_move_of_a_host_atom_Å": 2.77, "the_cell's_moment_μB": 0, "highest_filled_orbital": {"eV": 0.94, "percent_on_the_guest": 45}, "lowest_empty_orbital": {"eV": 1.63, "percent_on_the_guest": 42}}, "-3": {"nearest_atoms_Å": {"Se": [2.45, 2.49, 2.58, 2.69, 2.7], "Ge": [2.51, 2.69]}, "largest_move_of_a_host_atom_Å": 1.32, "the_cell's_moment_μB": 1, "moment_on_the_guest_μB": 0.68, "highest_filled_orbital": {"eV": 0.44, "percent_on_the_guest": 28}, "lowest_empty_orbital": {"eV": 1.08, "percent_on_the_guest": 47}}, "-4": {"nearest_atoms_Å": {"Se": [2.43, 2.5, 2.6, 2.6, 2.72], "Ge": [2.5, 2.65]}, "largest_move_of_a_host_atom_Å": 1.35, "the_cell's_moment_μB": 0, "highest_filled_orbital": {"eV": 0.71, "percent_on_the_guest": 48}, "lowest_empty_orbital": {"eV": 1.56, "percent_on_the_guest": 36}}}}, "HSE06": {"moments_and_shares": "Hirshfeld's and Voronoi's, in our DFT code", "by_charge": {"+3": {"nearest_atoms_Å": {"Se": [2.56, 2.56, 2.68, 2.68, 2.69, 2.7]}, "largest_move_of_a_host_atom_Å": 0.66, "the_cell's_moment_μB": 3, "moment_on_the_guest_μB": 2.28, "highest_filled_orbital": {"eV": -0.14, "percent_on_the_guest": 16}, "lowest_empty_orbital": {"eV": 1.59, "percent_on_the_guest": 32}}, "+2": {"nearest_atoms_Å": {"Se": [2.57, 2.57, 2.62, 2.62, 2.65, 2.65]}, "largest_move_of_a_host_atom_Å": 0.71, "the_cell's_moment_μB": 2, "moment_on_the_guest_μB": 1.6, "highest_filled_orbital": {"eV": 0.86, "percent_on_the_guest": 40}, "lowest_empty_orbital": {"eV": 2.0, "percent_on_the_guest": 29}}, "+1": {"nearest_atoms_Å": {"Se": [2.48, 2.57, 2.58, 2.58, 2.62, 2.64]}, "largest_move_of_a_host_atom_Å": 0.78, "the_cell's_moment_μB": 1, "moment_on_the_guest_μB": 0.89, "highest_filled_orbital": {"eV": 1.13, "percent_on_the_guest": 39}, "lowest_empty_orbital": {"eV": 2.07, "percent_on_the_guest": 24}}, "-1": {"nearest_atoms_Å": {"Se": [2.34, 2.42, 2.45, 2.47], "Ge": [2.6]}, "largest_move_of_a_host_atom_Å": 2.74, "the_cell's_moment_μB": 1, "moment_on_the_guest_μB": 0.7, "highest_filled_orbital": {"eV": 0.59, "percent_on_the_guest": 11}, "lowest_empty_orbital": {"eV": 1.85, "percent_on_the_guest": 35}}, "-2": {"nearest_atoms_Å": {"Se": [2.33, 2.39, 2.43, 2.5], "Ge": [2.57]}, "largest_move_of_a_host_atom_Å": 2.74, "the_cell's_moment_μB": 0, "highest_filled_orbital": {"eV": 1.09, "percent_on_the_guest": 38}, "lowest_empty_orbital": {"eV": 2.27, "percent_on_the_guest": 30}}, "-3": {"nearest_atoms_Å": {"Se": [2.45, 2.48, 2.56, 2.67, 2.68], "Ge": [2.51, 2.69]}, "largest_move_of_a_host_atom_Å": 1.35, "the_cell's_moment_μB": 1, "moment_on_the_guest_μB": 0.7, "highest_filled_orbital": {"eV": 0.5, "percent_on_the_guest": 13}, "lowest_empty_orbital": {"eV": 1.63, "percent_on_the_guest": 35}}, "-4": {"nearest_atoms_Å": {"Se": [2.43, 2.49, 2.58, 2.59, 2.69], "Ge": [2.5, 2.63]}, "largest_move_of_a_host_atom_Å": 1.37, "the_cell's_moment_μB": 0, "highest_filled_orbital": {"eV": 0.78, "percent_on_the_guest": 35}, "lowest_empty_orbital": {"eV": 2.17, "percent_on_the_guest": 24}}}}, "DD-RSH-CAM": {"moments_and_shares": "Hirshfeld's and Voronoi's, in our DFT code", "by_charge": {"+3": {"nearest_atoms_Å": {"Se": [2.56, 2.57, 2.69, 2.7, 2.7, 2.7]}, "largest_move_of_a_host_atom_Å": 0.65, "the_cell's_moment_μB": 3, "moment_on_the_guest_μB": 2.38, "highest_filled_orbital": {"eV": -0.18, "percent_on_the_guest": 5}, "lowest_empty_orbital": {"eV": 2.03, "percent_on_the_guest": 30}}, "+2": {"nearest_atoms_Å": {"Se": [2.56, 2.57, 2.62, 2.63, 2.66, 2.66]}, "largest_move_of_a_host_atom_Å": 0.71, "the_cell's_moment_μB": 2, "moment_on_the_guest_μB": 1.71, "highest_filled_orbital": {"eV": 0.98, "percent_on_the_guest": 40}, "lowest_empty_orbital": {"eV": 2.45, "percent_on_the_guest": 28}}, "+1": {"nearest_atoms_Å": {"Se": [2.48, 2.58, 2.58, 2.59, 2.63, 2.64]}, "largest_move_of_a_host_atom_Å": 0.77, "the_cell's_moment_μB": 1, "moment_on_the_guest_μB": 1.02, "highest_filled_orbital": {"eV": 1.27, "percent_on_the_guest": 40}, "lowest_empty_orbital": {"eV": 2.54, "percent_on_the_guest": 22}}, "-1": {"nearest_atoms_Å": {"Se": [2.33, 2.42, 2.44, 2.47], "Ge": [2.59]}, "largest_move_of_a_host_atom_Å": 2.74, "the_cell's_moment_μB": 1, "moment_on_the_guest_μB": 0.77, "highest_filled_orbital": {"eV": 0.64, "percent_on_the_guest": 6}, "lowest_empty_orbital": {"eV": 2.27, "percent_on_the_guest": 36}}, "-2": {"nearest_atoms_Å": {"Se": [2.33, 2.41, 2.43, 2.5], "Ge": [2.57]}, "largest_move_of_a_host_atom_Å": 2.74, "the_cell's_moment_μB": 0, "highest_filled_orbital": {"eV": 1.11, "percent_on_the_guest": 39}, "lowest_empty_orbital": {"eV": 2.69, "percent_on_the_guest": 31}}, "-3": {"nearest_atoms_Å": {"Se": [2.46, 2.48, 2.56, 2.67, 2.68], "Ge": [2.51, 2.69]}, "largest_move_of_a_host_atom_Å": 1.35, "the_cell's_moment_μB": 1, "moment_on_the_guest_μB": 0.78, "highest_filled_orbital": {"eV": 0.55, "percent_on_the_guest": 9}, "lowest_empty_orbital": {"eV": 2.07, "percent_on_the_guest": 34}}, "-4": {"nearest_atoms_Å": {"Se": [2.44, 2.49, 2.58, 2.59, 2.69], "Ge": [2.49, 2.63]}, "largest_move_of_a_host_atom_Å": 1.37, "the_cell's_moment_μB": 0, "highest_filled_orbital": {"eV": 0.81, "percent_on_the_guest": 33}, "lowest_empty_orbital": {"eV": 2.57, "percent_on_the_guest": 24}}}}}, "structure": {"host": {"relaxed_in": "r²SCAN+rVV10", "relaxed_by": "our DFT code", "cell": {"a": 5.793, "c": 9.642}, "sites": [["Ge", "4a", 0, 0, 0], ["Se", "8d", 0.2477, 0.25, 0.125]], "starting_structure": "a calculated one from the Materials Project"}, "defect_in_r²SCAN+rVV10": {"supercell_vectors_Å": [[-11.586, 0.0, 0.0], [0.0, -11.586, 0.0], [-5.793, -5.793, 9.642]], "the_16_nearest_atoms_from_the_guest_by_charge_Å": {"+3": [["Se", -1.7, 1.86, -0.44], ["Se", 1.7, -1.86, -0.42], ["Se", -1.26, -1.35, 1.93], ["Se", 1.26, 1.35, 1.94], ["Se", -1.32, -1.23, -2.03], ["Se", 1.34, 1.24, -2.02], ["Ge", -0.01, -3.21, -1.47], ["Ge", 0.01, 3.22, -1.46], ["Ge", 0.01, 0.02, -3.67], ["Ge", -2.83, -2.97, 0.9], ["Ge", 2.81, 3.0, 0.93], ["Ge", -2.79, 0.09, 3.27], ["Ge", 2.79, -0.09, 3.28], ["Ge", 3.07, -3.11, 1.16], ["Ge", -3.07, 3.12, 1.14], ["Se", 4.32, 1.57, -0.17]], "+2": [["Se", 1.71, -1.84, -0.48], ["Se", -1.74, 1.81, -0.5], ["Se", -1.23, -1.32, 1.88], ["Se", 1.2, 1.33, 1.89], ["Se", 1.3, 1.2, -1.99], ["Se", -1.29, -1.2, -2.0], ["Ge", 0.0, 3.19, -1.49], ["Ge", -0.02, -3.2, -1.49], ["Ge", 0.01, 0.01, -3.73], ["Ge", -2.86, -2.93, 0.92], ["Ge", 2.81, 2.98, 0.94], ["Ge", 2.74, -0.06, 3.25], ["Ge", -2.76, 0.07, 3.25], ["Ge", 3.05, -3.1, 1.1], ["Ge", -3.06, 3.1, 1.09], ["Se", 4.34, 1.55, -0.19]], "+1": [["Se", 1.64, -1.79, -0.45], ["Se", 1.07, 1.35, 1.89], ["Se", -1.77, 1.82, -0.49], ["Se", -1.25, -1.36, 1.83], ["Se", -1.3, -1.17, -1.93], ["Se", 1.3, 1.22, -1.95], ["Ge", -0.02, 3.21, -1.44], ["Ge", -0.03, -3.27, -1.53], ["Ge", -0.04, 0.04, -3.67], ["Ge", 2.75, 2.99, 1.01], ["Ge", 2.67, 0.0, 3.26], ["Ge", -2.86, -3.01, 0.88], ["Ge", -2.79, 0.01, 3.21], ["Ge", 2.97, -3.06, 1.1], ["Ge", -3.03, 3.11, 1.12], ["Se", 4.3, 1.57, -0.12]], "0": [["Se", 1.69, -1.73, -0.51], ["Se", -1.71, 1.76, -0.5], ["Se", 1.08, 1.35, 1.87], ["Se", -1.14, -1.37, 1.83], ["Se", 1.3, 1.22, -1.93], ["Se", -1.29, -1.19, -1.96], ["Ge", -0.03, 3.25, -1.48], ["Ge", 0.01, -3.25, -1.49], ["Ge", -0.01, 0.04, -3.66], ["Ge", -2.8, -2.98, 0.9], ["Ge", 2.73, 3.05, 0.99], ["Ge", 2.7, 0.02, 3.23], ["Ge", -2.75, -0.05, 3.23], ["Ge", 2.93, -3.06, 1.06], ["Ge", -2.97, 3.08, 1.08], ["Se", 4.3, 1.6, -0.11]], "-1": [["Se", -1.3, -1.48, 1.26], ["Se", -1.58, 1.78, -0.47], ["Se", 1.53, 1.55, 1.09], ["Se", 1.73, -1.56, -0.85], ["Ge", -0.62, -0.31, -2.51], ["Ge", -2.83, 0.62, -2.21], ["Ge", 2.88, -0.12, -2.33], ["Se", 1.16, 1.13, -3.44], ["Ge", 0.22, -2.95, 2.48], ["Ge", 0.27, 2.97, 2.54], ["Se", 1.67, -1.34, 3.49], ["Se", -1.11, 1.44, 3.71], ["Se", -0.7, -2.3, -3.78], ["Se", -4.12, -1.22, -1.38], ["Se", -1.18, -4.39, -1.03], ["Se", -4.31, 1.42, 1.16]], "-2": [["Se", -1.29, -1.51, 1.23], ["Se", 1.55, 1.46, 1.05], ["Se", -1.56, 1.82, -0.48], ["Se", 1.67, -1.65, -0.86], ["Ge", -0.65, -0.32, -2.48], ["Ge", -2.84, 0.65, -2.15], ["Ge", 2.86, -0.21, -2.29], ["Se", 1.16, 1.07, -3.41], ["Ge", 0.17, -2.96, 2.53], ["Ge", 0.37, 2.96, 2.6], ["Se", 1.66, -1.34, 3.51], ["Se", -1.13, 1.43, 3.71], ["Se", -0.7, -2.36, -3.66], ["Se", -4.13, -1.23, -1.35], ["Se", -1.19, -4.42, -0.96], ["Se", -4.32, 1.41, 1.19]], "-3": [["Se", -2.29, 0.53, 0.7], ["Se", 0.86, 0.22, -2.32], ["Ge", -0.27, -2.12, 1.32], ["Se", 0.55, 2.51, 0.14], ["Ge", 2.17, -1.58, -0.22], ["Se", 0.86, 0.08, 2.55], ["Se", -1.13, -2.04, -1.36], ["Ge", -3.22, -1.13, -0.71], ["Se", 3.97, -0.08, 0.41], ["Se", 1.59, -3.51, 1.1], ["Se", -1.93, 2.9, -2.27], ["Ge", -0.52, 1.45, 4.0], ["Ge", 2.49, 1.82, -3.02], ["Ge", -0.71, 3.98, 1.53], ["Se", -1.95, -3.05, 2.68], ["Se", -2.15, 2.91, 3.04]], "-4": [["Se", -2.25, 0.55, 0.74], ["Se", 0.96, 0.25, -2.29], ["Ge", -0.19, -2.1, 1.34], ["Se", -1.08, -1.93, -1.36], ["Se", 0.67, 2.51, 0.14], ["Ge", 2.19, -1.48, -0.18], ["Se", 0.93, 0.16, 2.55], ["Ge", -3.21, -1.06, -0.72], ["Se", 1.68, -3.46, 1.14], ["Se", 4.06, -0.01, 0.42], ["Se", -1.88, 2.92, -2.24], ["Ge", -0.46, 1.47, 4.01], ["Ge", -0.62, 3.98, 1.49], ["Ge", 2.54, 1.91, -2.97], ["Se", -1.89, -3.03, 2.68], ["Se", -2.07, 2.96, 3.04]]}}}, "notes": {"on all the methods": ["Charges from +4 to −4 were calculated, in a supercell of 48 atoms whose images lie 11.6 Å apart. There, at one mean-value k-point, away from Γ, VASP relaxed 167 defect structures with PBEsol, and then, with r²SCAN+rVV10, the best at each charge that the defect held. A relaxation stops, often at its first step in the second functional, once it is predicted to gain under 4 meV more in the first or 8 meV in the second (16 after its first step), and that gain is counted. One that runs out of steps may have up to 50 meV left. The size correction (after Kumagai and Oba) uses a static permittivity of 9.4 to 10.5 by axis. Of the structures in PBEsol, 96 began from random places, at charges of +3, +2, +1, 0, −1, −2, −3 and −4, and six of these came to no usable end. Where PBEsol left other forms near the best there, the lowest few were relaxed in r²SCAN+rVV10 too. Last, seven in PBEsol began from the best structure of a nearby charge. That stage, with its finds carried to nearby charges, lowered the first supercell's own state by 0.15 eV at −1, 0.45 eV at −2, 0.88 eV at −3 and 0.72 eV at −4. Since the first supercell's size can decide between close structures, five more of them, at charges of −1, −2, −3 and −4, were relaxed in r²SCAN+rVV10 in a larger one too. For the charge −4 such a structure lies 0.19 eV (8% of HSE06's gap) below the earlier choice there, and 0.05 eV below it in the first supercell. It takes that one's place in both cells. Unless it was supplied later, a structure that was replaced didn't go on to the hybrids, in which it could be the lower. After all that, two more structures were supplied, since other runs of ours suggested a lower state or a further stable charge. At −1 and −2 there were two that we had reached by relaxations, at this charge or others, from a starting structure with the guest in a host atom's place and that atom beside it. Each was relaxed in r²SCAN+rVV10 in the first supercell and, if it was sound there, in the larger one, which decides. That lowered r²SCAN+rVV10's own state by 0.32 eV at −1 and 0.24 eV at −2. Each form that we had reached so was also tried in PBEsol at any nearby charge where it seemed promising, and only the best were supplied.", "But for what was supplied, only its likeliest places and some random ones were calculated, so a lower one may have been missed.", "A guest that takes a host atom's site, and leaves that atom between the others, can count as this defect too, but the search often misses such forms. The values aren't compared with those of the two as separate defects, which may cost less.", "At a charge of −1 and −2 it has in effect taken one Ge's site in the first supercell, so the atom without a site is the host's.", "Only the nearest neighbours are listed, so longer bonds may be left out.", "Every value leaves out spin–orbit coupling, which in r²SCAN+rVV10 narrows the host's gap by 0.06 eV (4%). It is strong in the 5d shell of W, so any level or spin that involves that shell is less sure.", "The host was relaxed with its symmetry kept. On a coarser k-mesh that both codes took, VASP's gap with the supercell's PAW files differs from our DFT code's in HSE06 by +0.000 eV (+0.0%), and in DD-RSH-CAM by −0.019 eV (−0.7%).", "DD-RSH-CAM's share of exact exchange comes from the electronic permittivity in r²SCAN, and wasn't made self-consistent. Fitted to the screening in the random-phase approximation on r²SCAN's bands, its inverse range is 1.19 Å⁻¹.", "The search can still miss a lower structure. In 91 settled defects of a random sample, twelve further random starting structures at each charge that they held lowered the least energy at some Fermi level by over 0.1 eV in 11, in r²SCAN's first supercell. The median of those falls was 0.4 eV (17% of the gap), and the largest 1.9 eV. Counting unstable charges too, 27 of 424 states fell by over 0.1 eV. This record's values include no such further random structures.", "At a charge of −1 and −2, the stage with random starts replaced the search's earlier state, for a gain of under 0.5 eV. That earlier state may not have gone on to any larger supercell or hybrid, where it could be the lower. ", "To scale any error here, 0.1 eV is 4.2% of this crystal's gap in HSE06. The tests and other runs of ours that the methods' notes cite mostly used earlier builds of the programs."], "on r²SCAN+rVV10": ["Aligned by the mean electrostatic potential, HSE06's valence-band top lies 0.28 eV below r²SCAN+rVV10's, and its conduction-band bottom 0.29 eV above r²SCAN+rVV10's, whose gap is 1.80 eV with the supercell's settings. Unless it is said below, a deep level stays put while those edges move, so its depth changes by that edge's shift.", "With r²SCAN+rVV10, VASP also relaxed the states that are stable or nearly so in a larger supercell, of 96 atoms whose images lie 15.1 Å apart, and corrected them likewise. That changed their energies by −0.05 eV at +3, −0.02 eV at +2, −0.03 eV at +1, −0.07 eV at 0, +0.05 eV at −1, +0.02 eV at −2, +0.38 eV at −3 and +0.41 eV at −4. The results include those changes, while the structures and the relaxation that follows a capture are the first cell's. Any other charge takes the change of the nearest one that was repeated, or of that one's earlier structure where the larger cell chose another. Counting from the valence-band top, and with the structures that the larger cell chose, the first cell alone gave (+3/+2) at 0.34 eV; (+2/+1) at 0.96 eV; (+1/−1) at 1.26 eV; (−1/−2) at 1.80 eV; (−2/−3) at 1.83 eV; (−3/−4) at 2.19 eV. A still larger cell might move (0/−1) and (−2/−3) by up to as much again, either way.", "At a charge of +3, with three unpaired electrons and 82% of the atoms' spin on one W, it has 6 Se at 2.55 to 2.72 Å. At a charge of +2, with two unpaired electrons and 79% of the atoms' spin on one W, it has 6 Se at 2.56 to 2.67 Å, and 2 Se atoms have moved 0.7 Å towards it. At a charge of +1, with one unpaired electron and 75% of the atoms' spin on one W, it has 6 Se at 2.47 to 2.64 Å, and 2 Se atoms have moved 0.7 to 0.8 Å towards it. At a charge of 0, it has 6 Se at 2.48 to 2.63 Å, and 2 Se atoms have moved 0.7 Å towards it. At a charge of −1, with one unpaired electron and 71% of the atoms' spin on one W, it has 4 Se at 2.34 to 2.48 Å and 1 Ge at 2.60 Å, and one Ge atom has moved 2.7 Å away from it.", "From its element at 0 K, whatever else that would form, it costs 1.00 eV less.", "At a charge of 0 the defect can capture a hole from the valence-band top, which frees 1.24 eV. The atoms then move, by 3.0 amu^½ Å in mass-weighted distance, and give 0.20 eV to phonons, so the emission peaks at 1.04 eV. Of that relaxation, 0.06 eV is the correction for the cell's size, mostly for the ions' polarisation beyond it. The motion and its forces are only those within the cell. By the forces that set off that motion, the phonons' mean energy is 18 meV, and so the Huang–Rhys factor is 11. That makes the band 0.14 eV wide at half its height in the cold, and 0.24 eV at 300 K. The two states' parabolas cross 1.3 eV up, which is the classical barrier to capture without light. Any error in HSE06's gap passes into these energies. Stiff modes rule the phonons' mean energy, so the Huang–Rhys factor is a lower bound. This isn't the light of a transition within W's own d or f shells, which wasn't calculated. In our tests of an earlier version of this method in GaN, emission peaks were 0.15 to 0.9 eV too low, or 4 to 26% of its gap.", "Where W has a partly filled d or f shell, its levels are less sure, since r²SCAN misplaces such a shell. At a charge of −3 and −4 even the tetrahedra far from the defect turn, though they keep their bonds, so the energy there depends more than usual on the cell's size. That near the conduction-band bottom, and at so high a charge, (−2/−3) and (−3/−4) may not lie in the gap at all, given the error of the correction for the cell's size. The study stops at a charge of −4, though the defect may have room for more electrons. So a level may be missing, and the formation energy too high where the Fermi level is high.", "The size correction reaches 3.2 eV in the first supercell, so the energy at a charge of +4 and +3 is less sure. The level (−2/−3) lies inside r²SCAN's own conduction band, and would leave the gap if it moved with that edge to HSE06's. The level (−3/−4) lies inside r²SCAN's own conduction band, and would leave the gap if it moved with that edge to HSE06's. The charges 0 and −3 are stable by 0.07 eV at most, which is within this method's error, so they may not all be stable. Its structure at a charge of −2, −3 and −4 isn't described here, and may differ by bonds that are broken or made.", "The chemical potentials rest on energies at 0 K in r²SCAN+rVV10, by our DFT code, of the elements, the host and any competing phases, each relaxed within its symmetry and searched for lower magnetic states in small cells. Those phases were picked from lists of known and predicted crystals by earlier calculations and learned potentials' estimates, so one may have been missed. Unmeasured cells that seem to be only the host with a little of the guest weren't counted."], "on HSE06": ["Our DFT code then relaxed the perfect cell and 13 of the defect's structures in HSE06, on the same lattice but without dispersion forces. The perfect cell's atoms moved by up to 0.02 Å, which gained 0.05 eV, and the defect's structures were given the same moves beforehand. The valence-band top and the gap of 2.44 eV are HSE06's by our DFT code for the crystal's own cell, whose atoms were relaxed likewise, but on a k-mesh and with its symmetry kept. That widened the gap by 0.07 eV.", "At each structure's end our DFT code searched for a lower electronic state, with the net spin free. The atoms were held in that search, so it can miss a state that is lower only once they have moved. For the states that count it found none more than 0.03 eV lower.", "Last, this hybrid relaxed the defect straight from each supplied structure. At −1 and −2 that gave the state that counts, whose gain on relaxing is from there.", "With r²SCAN+rVV10, VASP also relaxed the states that are stable or nearly so in a larger supercell, of 96 atoms whose images lie 15.1 Å apart, and corrected them likewise. That changed their energies by −0.05 eV at +3, −0.02 eV at +2, −0.03 eV at +1, −0.07 eV at 0, +0.05 eV at −1, +0.02 eV at −2, +0.38 eV at −3 and +0.41 eV at −4. HSE06 wasn't run in that cell, and its energies at those charges are given the same changes. A still larger cell might move a level by up to as much again, either way. Any other charge takes the change of the nearest one that was repeated, or of that one's earlier structure where the larger cell chose another.", "As the Fermi level rises through the gap, the defect's charge goes from +3 to +2, then +1, then −1, then −2, then −3, then −4. (+3/+2) lies 0.53 eV above the valence-band top and 1.91 eV below the conduction-band bottom. (+2/+1) lies 1.16 eV above the valence-band top and 1.28 eV below the conduction-band bottom. (+1/−1) lies 1.46 eV above the valence-band top and 0.98 eV below the conduction-band bottom. It takes more than one electron at once, but there the charge 0 lies 0.02 eV higher, so near that a negative U isn't shown. (−1/−2) lies 1.88 eV above the valence-band top and 0.56 eV below the conduction-band bottom. (−2/−3) lies 2.12 eV above the valence-band top and 0.32 eV below the conduction-band bottom. (−3/−4) lies 2.23 eV above the valence-band top and 0.21 eV below the conduction-band bottom.", "Counting from the valence-band top, the study from r²SCAN+rVV10's energies, in HSE06's gap of 2.38 eV on r²SCAN's structure, has (+3/+2) at 0.37 eV; (+2/+1) at 0.95 eV; (+1/0) at 1.24 eV; (0/−1) at 1.37 eV; (−1/−2) at 1.78 eV; (−2/−3) at 2.19 eV; (−3/−4) at 2.22 eV.", "At a charge of +3, with three unpaired electrons and 76% of the atoms' spin on one W, it has 6 Se at 2.56 to 2.70 Å. At a charge of +2, with two unpaired electrons and 74% of the atoms' spin on one W, it has 6 Se at 2.57 to 2.65 Å, and 2 Se atoms have moved 0.7 Å towards it. At a charge of +1, with one unpaired electron and 72% of the atoms' spin on one W, it has 6 Se at 2.48 to 2.64 Å, and 2 Se atoms have moved 0.7 to 0.8 Å towards it. At a charge of −1, with one unpaired electron and 67% of the atoms' spin on one W, it has 4 Se at 2.34 to 2.47 Å and 1 Ge at 2.60 Å, and one Ge atom has moved 2.7 Å away from it. At a charge of −2, it has 4 Se at 2.33 to 2.50 Å and 1 Ge at 2.57 Å, and one Ge atom has moved 2.7 Å away from it.", "The defect's own relaxation in HSE06 gained 0.04 eV at +4, 0.02 eV at +3, 0.03 eV at +2, 0.04 eV at +1, 0.04 eV at 0, 0.03 eV at −1, 0.05 eV at −2, 0.03 eV at −3 and 0.03 eV at −4.", "At a charge of +2 the defect can capture an electron from the conduction-band bottom, which frees 1.28 eV. The atoms then move, by 3.6 amu^½ Å in mass-weighted distance, and give 0.21 eV to phonons, so the emission peaks at 1.08 eV. Of that relaxation, 0.07 eV is the correction for the cell's size, mostly for the ions' polarisation beyond it. The motion and its forces are only those within the cell. By the forces that set off that motion, the phonons' mean energy is 19 meV, and so the Huang–Rhys factor is 11. That makes the band 0.15 eV wide at half its height in the cold, and 0.25 eV at 300 K. The two states' parabolas cross 1.4 eV up, which is the classical barrier to capture without light. Any error in HSE06's gap passes into these energies. Stiff modes rule the phonons' mean energy, so the Huang–Rhys factor is a lower bound. This isn't the light of a transition within W's own d or f shells, which wasn't calculated. This hybrid's light, as it's calculated here, wasn't checked against measurement.", "Where W has a partly filled d or f shell, its levels are less sure, since its starting structures and spins come mostly from semilocal functionals, and a hybrid too can misplace such a shell. At a charge of −3 and −4 even the tetrahedra far from the defect turn, though they keep their bonds, so the energy there depends more than usual on the cell's size. That near the conduction-band bottom, and at so high a charge, (−3/−4) may not lie in the gap at all, given the error of the correction for the cell's size. The study stops at a charge of −4, though the defect may have room for more electrons. So a level may be missing where the Fermi level is high.", "The charge −3 is stable by only 0.05 eV, which is within this method's error, so it may not be stable at all. HSE06 often makes so wide a gap too narrow, by a few tenths of an eV or, in the widest, by over 2 eV, so levels may lie further from one edge or both than is given, and one just inside the true gap may be missed."], "on DD-RSH-CAM": ["Our DFT code then relaxed the perfect cell and 13 of the defect's structures in DD-RSH-CAM, on the same lattice but without dispersion forces. The perfect cell's atoms moved by up to 0.02 Å, which gained 0.07 eV, and the defect's structures were given the same moves beforehand. The valence-band top and the gap of 2.85 eV are DD-RSH-CAM's by our DFT code for the crystal's own cell, whose atoms were relaxed likewise, but on a k-mesh and with its symmetry kept. That widened the gap by 0.09 eV. DD-RSH-CAM's share of exact exchange falls from 100% at short range to 14% at long range, which is the inverse of the crystal's electronic permittivity, and is half way between at 0.4 Å.", "At each structure's end our DFT code searched for a lower electronic state, with the net spin free. The atoms were held in that search, so it can miss a state that is lower only once they have moved. For the states that count it found none more than 0.03 eV lower.", "Last, this hybrid relaxed the defect straight from each supplied structure. At −1 and −2 that gave the state that counts, whose gain on relaxing is from there.", "With r²SCAN+rVV10, VASP also relaxed the states that are stable or nearly so in a larger supercell, of 96 atoms whose images lie 15.1 Å apart, and corrected them likewise. That changed their energies by −0.05 eV at +3, −0.02 eV at +2, −0.03 eV at +1, −0.07 eV at 0, +0.05 eV at −1, +0.02 eV at −2, +0.38 eV at −3 and +0.41 eV at −4. DD-RSH-CAM wasn't run in that cell, and its energies at those charges are given the same changes. A still larger cell might move a level by up to as much again, either way. Any other charge takes the change of the nearest one that was repeated, or of that one's earlier structure where the larger cell chose another.", "As the Fermi level rises through the gap, the defect's charge goes from +3 to +2, then +1, then −1, then −2, then −3, then −4. (+3/+2) lies 0.82 eV above the valence-band top and 2.03 eV below the conduction-band bottom. (+2/+1) lies 1.48 eV above the valence-band top and 1.37 eV below the conduction-band bottom. (+1/−1) lies 1.76 eV above the valence-band top and 1.09 eV below the conduction-band bottom. It takes more than one electron at once, but there the charge 0 lies 0.04 eV higher, so near that a negative U isn't shown. (−1/−2) lies 2.12 eV above the valence-band top and 0.73 eV below the conduction-band bottom. (−2/−3) lies 2.37 eV above the valence-band top and 0.48 eV below the conduction-band bottom. (−3/−4) lies 2.48 eV above the valence-band top and 0.37 eV below the conduction-band bottom.", "Counting from the valence-band top, the study from r²SCAN+rVV10's energies, in HSE06's gap of 2.4 eV, has (+3/+2) at 0.37 eV; (+2/+1) at 0.95 eV; (+1/0) at 1.24 eV; (0/−1) at 1.37 eV; (−1/−2) at 1.78 eV; (−2/−3) at 2.19 eV; (−3/−4) at 2.22 eV. That puts (+3/+2) 2.01 eV, (+2/+1) 1.43 eV, (+1/0) 1.14 eV, (0/−1) 1.00 eV, (−1/−2) 0.60 eV, (−2/−3) 0.18 eV and (−3/−4) 0.16 eV below HSE06's conduction-band bottom.", "At a charge of +3, with three unpaired electrons and 79% of the atoms' spin on one W, it has 6 Se at 2.56 to 2.70 Å. At a charge of +2, with two unpaired electrons and 78% of the atoms' spin on one W, it has 6 Se at 2.56 to 2.66 Å, and 2 Se atoms have moved 0.7 Å towards it. At a charge of +1, with one unpaired electron and 74% of the atoms' spin on one W, it has 6 Se at 2.48 to 2.64 Å, and 2 Se atoms have moved 0.7 to 0.8 Å towards it. At a charge of −1, with one unpaired electron and 71% of the atoms' spin on one W, it has 4 Se at 2.33 to 2.47 Å and 1 Ge at 2.59 Å, and one Ge atom has moved 2.7 Å away from it. At a charge of −2, it has 4 Se at 2.33 to 2.50 Å and 1 Ge at 2.57 Å, and one Ge atom has moved 2.7 Å away from it.", "The defect's own relaxation in DD-RSH-CAM gained 0.06 eV at +4, 0.01 eV at +3, 0.03 eV at +2, 0.06 eV at +1, 0.05 eV at 0, 0.03 eV at −1, 0.07 eV at −2, 0.03 eV at −3 and 0.03 eV at −4.", "At a charge of +1 the defect can capture a hole from the valence-band top, which frees 1.48 eV. The atoms then move, by 3.4 amu^½ Å in mass-weighted distance, and give 0.22 eV to phonons, so the emission peaks at 1.25 eV. Of that relaxation, 0.06 eV is the correction for the cell's size, mostly for the ions' polarisation beyond it. The motion and its forces are only those within the cell. By the forces that set off that motion, the phonons' mean energy is 21 meV, and so the Huang–Rhys factor is 10. That makes the band 0.16 eV wide at half its height in the cold, and 0.26 eV at 300 K. The two states' parabolas cross 1.8 eV up, which is the classical barrier to capture without light. Any error in DD-RSH-CAM's gap passes into these energies. Stiff modes rule the phonons' mean energy, so the Huang–Rhys factor is a lower bound. This isn't the light of a transition within W's own d or f shells, which wasn't calculated. This hybrid's light, as it's calculated here, wasn't checked against measurement.", "Where W has a partly filled d or f shell, its levels are less sure, since its starting structures and spins come mostly from semilocal functionals, and a hybrid too can misplace such a shell. At a charge of −3 and −4 even the tetrahedra far from the defect turn, though they keep their bonds, so the energy there depends more than usual on the cell's size. The study stops at a charge of −4, though the defect may have room for more electrons. So a level may be missing where the Fermi level is high.", "The charge −3 is stable by only 0.05 eV, which is within this method's error, so it may not be stable at all."]}, "run_times": ["HSE06 single point, with a search for lower states, in our DFT code, 2 runs (48 to 49 atoms): 215 to 773 s each on 8 vCPUs (AMD EPYC).", "HSE06 relaxation, with a search for lower states, in our DFT code, 12 runs (48 to 49 atoms): 342 to 3,990 s each on 8 vCPUs (AMD EPYC, Intel Xeon).", "HSE06 band edges of the host in our DFT code, 2 runs (6 atoms): 14 to 20 s each on 16 vCPUs (AMD EPYC).", "HSE06 relaxation of the host's own cell in our DFT code (6 atoms): 11 s on 8 vCPUs (AMD EPYC).", "DD-RSH-CAM single point, with a search for lower states, in our DFT code, 2 runs (48 to 49 atoms): 403 to 503 s each on 8 vCPUs (AMD EPYC).", "DD-RSH-CAM relaxation, with a search for lower states, in our DFT code, 12 runs (48 to 49 atoms): 378 to 2,370 s each on 8 vCPUs (AMD EPYC, Intel Xeon).", "DD-RSH-CAM band edges of the host in our DFT code, 2 runs (6 atoms): 26 to 28 s each on 16 vCPUs (AMD EPYC).", "DD-RSH-CAM relaxation of the host's own cell in our DFT code (6 atoms): 17 s on 8 vCPUs (AMD EPYC).", "HSE06 relaxation, with a search for lower states, in our DFT code, 2 runs (49 atoms): 21 to 38 s each on one H100.", "DD-RSH-CAM relaxation, with a search for lower states, in our DFT code, 2 runs (49 atoms): 32 to 49 s each on one H100.", "HSE06 single point of a reference in our DFT code (1 atoms): 14 s on 8 vCPUs (AMD EPYC).", "r²SCAN+rVV10 single point, with a search for lower states, in our DFT code, 9 runs (48 to 49 atoms): 47 to 148 s each on 8 vCPUs (AMD EPYC, Intel Xeon).", "r²SCAN+rVV10 single point of a reference in our DFT code (1 atoms): 3 s on 8 vCPUs (AMD EPYC).", "G₀W₀ of the host in our DFT code (6 atoms): 13 s on 16 vCPUs (AMD EPYC).", "G₀W₀ of a doped supercell in our DFT code, 3 runs (49 atoms): 111 to 177 s each on 16 vCPUs (AMD EPYC 9755, Intel Xeon)."]}